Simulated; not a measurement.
{"formula": "MgNi4Al3", "space_group": "R-3m", "property": "optical response and colour of a metal", "method": {"name": "r²SCAN", "program": "dft", "known_error": "In our tests on 21 metals, its reflectance near 633 nm missed the measured one by 4 percentage points in the median, but by 19 to 28 in copper, TiN and AuAl₂, and in an earlier test by 38 in VN."}, "notes": ["The spectrum is that of independent particles, without local fields or spin–orbit coupling. The free electrons' damping isn't calculated, but taken as 0.1 eV. The transitions between bands are smeared by 0.1 eV, and their lifetimes, which would smooth peaks and dips, are left out.", "A reflectance is a flat surface's at normal incidence, and the colour is that of its mirror reflection in daylight. They and ε are means over polarisations. The film is free-standing and has that mean ε, and the sunlight is AM1.5G. The sphere is far smaller than the wavelength, and a value for a range is a mean over photon energy. The dip is the lowest clear local minimum from 390 to 750 nm, and its place is only rough.", "The lowest plasmon is taken as the first energy at which ε₁ rises through zero with an ε₂ under 2, or under 5 if that zero is sharp. The strongest peak of energy loss can lie far higher. Over 8 eV ε₁ often grazes zero, so the plasmon can be many eV wide, and another zero could have counted. Its energy hasn't been tested against measurement."], "values": {"unscreened_plasma_energy_of_free_electrons_eV": 6.56, "least_unscreened_plasma_energy_over_polarisations_eV": 6.13, "polarisation_of_plasmon_and_onset": "none, as they are those of the mean ε", "lowest_plasmon_eV": 16.82, "interband_onset_eV": null, "reflectance_percent": {"450 nm": 48, "550 nm": 38, "633 nm": 42, "650 nm": 43}, "permittivity_at_633_nm": {"ε1": -0.94, "ε2": 8.5}, "dip_in_reflectance": {"wavelength_nm": 520, "reflectance_percent": 38}, "interband_ε2": {"0.5 eV": 32, "0.75 eV": 7.7, "1 eV": 5.7, "1.25 eV": 6.7, "1.5 eV": 6.3, "2 eV": 8.2, "3 eV": 9.8, "5 eV": 7.9}, "plasmonic_quality_−ε1/ε2_at_633_nm": 0.11, "colour_CIELAB": {"L*": 69, "a*": 7, "b*": -9, "C*": 11}, "sunlight_absorbed_by_an_opaque_piece_percent": 37, "daylight_through_a_10_nm_film_percent": 42, "width_of_hyperbolic_range_eV": 0.0, "absorption_of_a_small_sphere_in_water_um2_per_um3": {"400 to 700 nm": 22, "700 to 1350 nm": 8.6}, "mean_interband_ε2_from_800_to_2500_nm": 8.9}, "structure": {"cell": {"a": 4.092, "c": 20.101}, "sites": [["Mg", "3a", 0, 0, 0], ["Ni", "6c", 0, 0, 0.1278], ["Ni", "6c", 0, 0, 0.3788], ["Al", "3b", 0, 0, 0.5], ["Al", "6c", 0, 0, 0.2503]], "relaxed_in": "r²SCAN", "starting_structure": "a calculated one from the Alexandria database"}, "ground_state": {"method": "r²SCAN", "program": "dft", "energy_above_hull_meV_per_atom": 12, "magnetic_order": "none"}, "notes_on_the_results": {"notes": ["The DFT code found the electrons' ground state again for the spectrum, with its own PAW datasets, at the structure that an earlier build had relaxed. The spectrum's ε₁ includes, at each photon energy, the part from the empty bands above those that are summed, and from the atoms' cores where their datasets allow that.", "The free electrons' plasma energy is 6.56 eV (6.8 across c and 6.1 along c). The mean ε₁ first rises through zero at 2.06 eV, but with an ε₂ of 8.9 that is too damped to count as a plasmon. The lowest zero that is sharp, or has little loss, is the plasmon at 16.82 eV.", "Up to 8 eV, the mean ε₂ of the transitions between bands has local peaks of 15 at 2.7 eV and 15 at 4.2 eV. It is already over 1 at 0.3 eV, the lowest energy that is looked at, so no onset is given. A clear window, in which it stays under 1 just above the plasmon, is looked for only where the plasmon lies under 5 eV.", "Between 0.5 and 5 eV, a small sphere of it in water absorbs with its most prominent peak at 3.24 eV, where its cross-section for each volume is 41 μm² per μm³ and ε is −0.75 + 7.5i for the polarisation that absorbs most. By 5 eV that cross-section has risen further, to 62. The sphere's plasmon needs ε₁ near −3.5 and a small ε₂.", "From 3.27 eV to 3.32 eV, ε₁ is negative for one polarisation and positive for another. But to count as hyperbolic it has to be larger in size than ε₂ in both, and no such range is 0.05 eV wide. Within that stretch it comes nearest at 3.29 eV, where ε is −0.30 + 7.2i across c and 0.21 + 6.9i along c.", "The remaining notes are on the crystal's structure and ground state.", "Another structure of this formula, one built by analogy with a form of Ni₄GaAl₃, in space group P4/mmm, lies 9 meV per atom below the crystal."]}, "run_times": {"this_property": ["r²SCAN single point with independent-particle optics (8 atoms, 784 k-points, 53 empty bands, k·p interpolation between the k-points): 25 s on 16 vCPUs (Intel Xeon)."]}}